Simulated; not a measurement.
{"formula": "MgBeSi2P4", "space_group": "I-4", "property": "Seebeck coefficient against doping and temperature", "of": {"carriers": "holes"}, "method": {"name": "Boltzmann equation at a constant relaxation time, on HSE06's bands with spin–orbit coupling, as our own script fitted them to its levels and r²SCAN's", "program": "The DFT code and BoltzTraP2 26.3.1", "known_error": "In our only tests with gaps over 1 eV in r²SCAN, on three oxides and TiCoSb, whose gaps reach 2.2 eV, it fell short of all 14 measured coefficients, typically by a third."}, "notes": ["BoltzTraP2 interpolated the bands from 425 k-points that symmetry leaves distinct, and misses further points near the edges by about 2 meV.", "Each mass is that of one parabolic band with as many holes and the same conductivity or Seebeck coefficient.", "The values without an axis are for grains of all orientations side by side.", "While one sign of carrier conducts, the coefficient depends on how the relaxation time changes with energy, and not on its length. The second set of values has scattering in proportion to the density of states, which in doped crystals missed measurements by more, nearly always falling short, and sometimes had the wrong sign.", "Doping only moves the Fermi level in the static crystal's bands, which is crude at 10²¹ per cm³. Phonon drag and polarons are left out, and whether the crystal can be so doped or so heated isn't calculated.", "The remaining notes are on the crystal's structure and ground state.", "The gap in r²SCAN is typically 20 to 30% too narrow, by our tests."], "caution": "Some of these results are doubtful; see the notes after them.", "structure": {"cell": {"a": 5.368, "c": 10.417}, "sites": [["Mg", "2a", 0, 0, 0], ["Be", "2c", 0, 0.5, 0.25], ["Si", "2b", 0, 0, 0.5], ["Si", "2d", 0, 0.5, 0.75], ["P", "8g", 0.2288, 0.2354, 0.3657]], "relaxed_in": "r²SCAN", "starting_structure": "a calculated one from the Open Quantum Materials Database"}, "values": {"net_doping_per_cm3": [1e+18, 1e+19, 1e+20, 1e+21], "seebeck_coefficient_microvolt_per_K": {"300 K": [589, 393, 210, 75], "600 K": [699, 501, 307, 138], "900 K": [759, 560, 364, 180]}, "seebeck_coefficient_with_scattering_by_density_of_states_microvolt_per_K": {"300 K": [473, 283, 134, 32], "600 K": [608, 411, 224, 71], "900 K": [675, 477, 283, 110]}, "seebeck_coefficient_by_axis_microvolt_per_K": {"a": {"300 K": [587, 391, 209, 76], "600 K": [699, 501, 307, 137], "900 K": [758, 560, 363, 179]}, "c": {"300 K": [592, 396, 213, 74], "600 K": [701, 503, 308, 138], "900 K": [760, 562, 365, 181]}}, "conductivity_over_relaxation_time_1e18_per_ohm_m_s": {"300 K": [0.04, 0.4, 4.0, 38], "600 K": [0.038, 0.38, 3.8, 35], "900 K": [0.034, 0.34, 3.4, 31]}, "conductivity_over_relaxation_time_by_axis_1e18_per_ohm_m_s": {"a": {"300 K": [0.039, 0.39, 3.9, 37], "600 K": [0.037, 0.37, 3.7, 34], "900 K": [0.033, 0.33, 3.3, 30]}, "c": {"300 K": [0.04, 0.4, 4.1, 39], "600 K": [0.039, 0.39, 3.9, 36], "900 K": [0.035, 0.35, 3.5, 32]}}, "fermi_level_below_the_valence_band_top_eV": {"300 K": [-0.09, -0.03, 0.04, 0.17], "600 K": [-0.26, -0.14, -0.02, 0.15], "900 K": [-0.47, -0.29, -0.1, 0.11]}, "conductivity_mass_in_electron_masses": {"300 K": [0.71, 0.71, 0.71, 0.74], "600 K": [0.74, 0.74, 0.75, 0.81], "900 K": [0.83, 0.83, 0.84, 0.91]}, "seebeck_mass_in_electron_masses": {"300 K": [2.1, 2.1, 2.3, 2.6], "600 K": [2.5, 2.5, 2.5, 2.7], "900 K": [2.6, 2.6, 2.6, 2.7]}, "highest_power_factor_over_relaxation_time_1e10_W_per_m_K2_s": {"300 K": 23, "600 K": 66, "900 K": 100}, "doping_at_that_power_factor_per_cm3": {"300 K": 5e+20, "600 K": 1e+21, "900 K": 1e+21}, "seebeck_coefficient_at_that_power_factor_microvolt_per_K": {"300 K": 110, "600 K": 138, "900 K": 180}, "gap_of_these_bands_eV": 1.95}, "ground_state": {"method": "r²SCAN", "program": "dft", "energy_above_hull_meV_per_atom": 54, "magnetic_order": "none"}, "notes_on_the_results": {"notes": ["The bands are r²SCAN's, corrected by a fit to HSE06's own levels at 56 k-points. Near the edges the fit misses a point that is left out of it by about 1 meV, on average.", "The bands have a gap of 1.95 eV, against a gap of 1.56 eV in r²SCAN with spin–orbit coupling.", "Within 0.3 eV of their top, the valence bands have maxima at Γ (one valley), at Γ (one valley, 0.02 eV lower) and at Γ (one valley, 0.08 eV lower).", "The highest power factor is sought among the dopings of 10¹⁷ to 10²¹ per cm³ that give the coefficient the carriers' own sign, and leave the Fermi level within 0.5 eV of the gap. At 600 and 900 K it is still rising at one of those limits."]}, "run_times": {"this_property": ["r²SCAN+SOC single point with band energies, 3 runs (8 atoms, 75 k-points): from 10 s (bands at 39 k-points) to 23 s (bands at 243 k-points) on 16 vCPUs (AMD EPYC), summing to 54 s.", "r²SCAN+SOC single point with band energies, 3 runs (8 atoms, 75 k-points): from 11 s (bands at 8 k-points) to 12 s (bands at 9 k-points) on 4 vCPUs (AMD EPYC), summing to 34 s.", "Gaussian-process model of a hybrid's correction to the bands, 3 runs: 2 to 3 s each on 4 vCPUs (AMD EPYC), summing to 8 s.", "HSE06+SOC single point with band energies, 2 runs (8 atoms, 32 k-points, light settings): 46 s (bands at 20 k-points) and 58 s (bands at 28 k-points) on 16 vCPUs (AMD EPYC).", "BoltzTraP2, band interpolation and Boltzmann transport (8 atoms, 14 bands, 425 irreducible k-points): 20 s on 4 vCPUs (AMD EPYC).", "BoltzTraP2, band interpolation and search for valleys (8 atoms, 14 bands, 425 irreducible k-points): 22 s on 4 vCPUs (AMD EPYC).", "Together these used 48 vCPU-minutes."]}}